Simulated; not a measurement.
{"formula": "CrSi", "space_group": "P2_13", "property": "phonon-limited electrical resistivity", "method": {"name": "An attempt at harmonic phonons and their coupling to each spin's electrons by linear response in PBEsol, without spin–orbit coupling", "program": "dft", "known_error": "It leaves out magnons and disorder of the spins, and in our tests it gave 0.24 to 0.79 times the measured resistivities of seven magnets that are ordered at 300 K, and Fe's current a polarisation of 21%, against 77% measured in a film (arXiv:2412.20531)."}, "notes": ["Those differ slightly, which adds to the error of any difference between the runs, and can by itself fail a check.", "It's in PBEsol since the DFT code's linear response in r²SCAN doesn't take magnets.", "The remaining notes are on the crystal's structure and ground state.", "r²SCAN puts the magnetic metals Cr, Fe and Co too low in energy beside many of their compounds, so one that has been made can seem unstable, most of all where that element is among its competing phases.", "r²SCAN can give a metal moments that are too large, or that the real one lacks, and can choose the wrong order."], "caution": "The crystal's structure or ground state is in some doubt; see the notes after the results.", "values": {"resistivity_300K_microohm_cm": null}, "structure": {"cell": {"a": 4.621}, "sites": [["Cr", "4a", 0.1114, 0.1114, 0.1114], ["Si", "4a", 0.4039, 0.4039, 0.4039]], "relaxed_in": "r²SCAN", "starting_structure": "a measured one from the Crystallography Open Database"}, "ground_state": {"method": "r²SCAN", "program": "dft", "energy_above_hull_meV_per_atom": 70, "magnetic_order": "ferrimagnetic", "kind_of_order_is_decided_in_this_method": false}, "notes_on_the_results": {"notes": ["No value is given. PBEsol loses its moments, so the response would be of another state than the ground state's. Either state may be the real one.", "The remaining notes are on the crystal's structure and ground state.", "The magnetic order is undecided, since the lowest states are too close to rank with confidence.", "In its magnetic order, a distortion strains the crystal by up to 0.7% and shifts atoms by up to 0.05 Å, which is averaged out in the structure that is given."]}, "run_times": {"this_property": ["PBEsol single point (8 atoms, 108 k-points, spin-polarised): 14 s on 4 vCPUs (AMD EPYC).", "PBEsol relaxation, 2 runs (8 atoms): 11 s (1,024 k-points, 3 steps) and 28 s (432 k-points, spin-polarised, 8 steps) on 16 vCPUs (AMD EPYC).", "PBEsol single point (8 atoms, 1,024 k-points, spin-polarised): 14 s on 16 vCPUs (AMD EPYC).", "Together these used 15 vCPU-minutes."]}}